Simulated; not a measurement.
{"formula": "SnB2O3F2", "space_group": "P31m", "property": "spin–orbit splittings at the band edges", "method": {"name": "r²SCAN with spin–orbit coupling", "program": "dft", "known_error": "In our tests on 11 semiconductors with no atom heavier than tellurium, r²SCAN's split-off energies were typically 5% under the measured ones (in Carrier and Wei, arXiv:cond-mat/0403409), while its gaps are usually too narrow, and its spin splittings have had only one test against measurement (Sakano et al., arXiv:1205.3005)."}, "notes": ["The bands, and so the gap, were made self-consistent with spin–orbit coupling, with no atom moved.", "Coordinates of k are in the reciprocal axes of the conventional cell.", "The remaining notes are on the crystal's structure and ground state.", "The gap in r²SCAN is typically 20 to 30% too narrow, by our tests."], "values": {"r²SCAN_gap_without_the_coupling_eV": 4.98, "r²SCAN_gap_with_the_coupling_eV": 4.93, "valence_top_at": "near k = (0.66, −0.33, 0.15)", "conduction_bottom_at": "near k = (0.49, 0, 0)", "valence_spin_splitting_meV": 0, "conduction_spin_splitting_meV": 0, "conduction_spin_splitting_coefficient_α_eV_Å": "under 0.05"}, "measured": ["Measured: band gap 5.1 eV (powder, UV-vis reflectance)."], "structure": {"cell": {"a": 4.509, "c": 4.78}, "sites": [["Sn", "1a", 0, 0, 0], ["B", "2b", "1/3", "2/3", 0.3987], ["O", "3c", 0.3941, 0, 0.2948], ["F", "2b", "1/3", "2/3", 0.6945]], "relaxed_in": "r²SCAN", "starting_structure": "a calculated one from the Open Quantum Materials Database"}, "ground_state": {"method": "r²SCAN", "program": "dft", "energy_above_hull_meV_per_atom": 0, "magnetic_order": "none"}, "notes_on_the_results": {"notes": ["Without the coupling, neither edge is a threefold level that lies clear of the other bands, so no split-off energy is given.", "Spins at the valence edge: the band's two branches lie within 1 meV of each other. The edge is a valley away from the k-points at which time reversal makes them meet, so it has no Rashba coefficient.", "Spins at the conduction edge: the band's two branches lie within 1 meV of each other. Near M they have no splitting that is linear in k, or one with a coefficient under 0.05 eV Å."]}, "run_times": {"this_property": ["r²SCAN+SOC single point with band energies (8 atoms, 5×5×5 k-mesh, with a search for the band edges): 23 s on 16 vCPUs (Intel Xeon)."]}}